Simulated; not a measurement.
{"formula": "C16H11BrO", "space_group": "Pc", "property": "electric field gradients and quadrupole couplings", "method": {"name": "r²SCAN+rVV10", "program": "dft", "known_error": "In our tests on 74 crystals, 83 quadrupole couplings of various elements lay typically 10% from the measured ones, and within 25% four times in five, though small ones can be far off."}, "notes": ["The gradients are for atoms at rest. Vzz is the tensor's principal value of largest size. A coupling is the size of eQVzz/h, for the isotope's tabulated quadrupole moment Q (Stone, IAEA, INDC(NDS)-0833, 2021). A site's number counts its element's sites in the structure's order.", "Our tests had no ²H. Where water or a CH₃, NH₃ or NH₄ group turns, a measured coupling is an average, and can be far smaller.", "The remaining notes are on the crystal's structure and ground state.", "In a crystal of molecules, the gap in r²SCAN+rVV10 was typically 35 to 45% narrower than by G₀W₀ in our tests."], "caution": "Some of these results are doubtful; see the notes after them.", "values": {"sites": {"C1": {"Vzz_1e21_V_per_m2": 2.82, "asymmetry": 0.08}, "C2": {"Vzz_1e21_V_per_m2": 2.61, "asymmetry": 0.23}, "C3": {"Vzz_1e21_V_per_m2": 4.4, "asymmetry": 0.14}, "C4": {"Vzz_1e21_V_per_m2": 3.19, "asymmetry": 0.1}, "C5": {"Vzz_1e21_V_per_m2": 2.82, "asymmetry": 0.26}, "C6": {"Vzz_1e21_V_per_m2": -3.61, "asymmetry": 0.55}, "C7": {"Vzz_1e21_V_per_m2": 3.23, "asymmetry": 0.09}, "C8": {"Vzz_1e21_V_per_m2": 2.78, "asymmetry": 0.1}, "C9": {"Vzz_1e21_V_per_m2": 0.87, "asymmetry": 0.8}, "C10": {"Vzz_1e21_V_per_m2": 2.51, "asymmetry": 0.23}, "C11": {"Vzz_1e21_V_per_m2": 3.41, "asymmetry": 0.04}, "C12": {"Vzz_1e21_V_per_m2": 2.66, "asymmetry": 0.23}, "C13": {"Vzz_1e21_V_per_m2": 3.58, "asymmetry": 0.26}, "C14": {"Vzz_1e21_V_per_m2": 3.01, "asymmetry": 0.1}, "C15": {"Vzz_1e21_V_per_m2": 2.27, "asymmetry": 0.55}, "C16": {"Vzz_1e21_V_per_m2": 3.4, "asymmetry": 0.35}, "H1": {"Vzz_1e21_V_per_m2": 2.82, "asymmetry": 0.07, "isotope": "2H", "quadrupole_coupling_size_MHz": 0.195, "highest_NQR_line_MHz": 0.15}, "H2": {"Vzz_1e21_V_per_m2": 2.84, "asymmetry": 0.07, "isotope": "2H", "quadrupole_coupling_size_MHz": 0.197, "highest_NQR_line_MHz": 0.151}, "H3": {"Vzz_1e21_V_per_m2": 2.78, "asymmetry": 0.06, "isotope": "2H", "quadrupole_coupling_size_MHz": 0.192, "highest_NQR_line_MHz": 0.147}, "H4": {"Vzz_1e21_V_per_m2": 2.86, "asymmetry": 0.04, "isotope": "2H", "quadrupole_coupling_size_MHz": 0.198, "highest_NQR_line_MHz": 0.15}, "H5": {"Vzz_1e21_V_per_m2": 2.85, "asymmetry": 0.05, "isotope": "2H", "quadrupole_coupling_size_MHz": 0.197, "highest_NQR_line_MHz": 0.15}, "H6": {"Vzz_1e21_V_per_m2": 2.9, "asymmetry": 0.05, "isotope": "2H", "quadrupole_coupling_size_MHz": 0.2, "highest_NQR_line_MHz": 0.153}, "H7": {"Vzz_1e21_V_per_m2": 2.87, "asymmetry": 0.06, "isotope": "2H", "quadrupole_coupling_size_MHz": 0.198, "highest_NQR_line_MHz": 0.152}, "H8": {"Vzz_1e21_V_per_m2": 2.62, "asymmetry": 0.01, "isotope": "2H", "quadrupole_coupling_size_MHz": 0.181, "highest_NQR_line_MHz": 0.136}, "H9": {"Vzz_1e21_V_per_m2": 2.71, "asymmetry": 0.03, "isotope": "2H", "quadrupole_coupling_size_MHz": 0.187, "highest_NQR_line_MHz": 0.142}, "H10": {"Vzz_1e21_V_per_m2": 2.84, "asymmetry": 0.05, "isotope": "2H", "quadrupole_coupling_size_MHz": 0.196, "highest_NQR_line_MHz": 0.15}, "H11": {"Vzz_1e21_V_per_m2": 2.86, "asymmetry": 0.07, "isotope": "2H", "quadrupole_coupling_size_MHz": 0.198, "highest_NQR_line_MHz": 0.151}, "O": {"Vzz_1e21_V_per_m2": -16.0, "asymmetry": 0.09, "isotope": "17O", "quadrupole_coupling_size_MHz": 9.88, "highest_NQR_line_MHz": 2.96}, "Br": {"Vzz_1e21_V_per_m2": 71.9, "asymmetry": 0.1, "Vzz_axis": "towards a neighbouring C", "isotope": "79Br", "quadrupole_coupling_size_MHz": 537, "highest_NQR_line_MHz": 269}}}, "structure": {"cell": {"a": 6.02, "b": 4.716, "c": 21.235, "beta": 100.77}, "sites": [["C", "2a", 0, -0.0003, 0], ["C", "2a", 0.0147, 0.2894, 0.9088], ["C", "2a", 0.0956, 0.406, 0.853], ["C", "2a", 0.1118, 0.0789, 0.9513], ["C", "2a", 0.4834, 0.2798, 0.7125], ["C", "2a", 0.5538, 0.3796, 0.6581], ["C", "2a", 0.6158, 0.0837, 0.7511], ["C", "2a", 0.6996, 0.3401, 0.9632], ["C", "2a", 0.741, 0.3652, 0.3622], ["C", "2a", 0.7579, 0.2955, 0.6424], ["C", "2a", 0.7957, 0.1304, 0.0058], ["C", "2a", 0.8192, 0.0156, 0.2358], ["C", "2a", 0.8107, 0.4193, 0.9142], ["C", "2a", 0.8877, 0.0973, 0.6812], ["C", "2a", 0.9294, 0.3747, 0.3247], ["C", "2a", 0.9611, 0.2276, 0.2726], ["H", "2a", 0.0452, 0.0246, 0.6687], ["H", "2a", 0.0695, 0.166, 0.5334], ["H", "2a", 0.1158, 0.2782, 0.2553], ["H", "2a", 0.2695, -0.02, 0.9454], ["H", "2a", 0.3277, 0.352, 0.7256], ["H", "2a", 0.5569, 0.0116, 0.7934], ["H", "2a", 0.5404, 0.4375, 0.9682], ["H", "2a", 0.5771, 0.4228, 0.3332], ["H", "2a", 0.7199, 0.1557, 0.3825], ["H", "2a", 0.7102, 0.0669, 0.0441], ["H", "2a", 0.8127, 0.3815, 0.6006], ["O", "2a", 0.2655, 0.3314, 0.8332], ["Br", "2a", 0.3598, 0.373, 0.1023]], "relaxed_in": "r²SCAN+rVV10", "starting_structure": "a measured one from the Crystallography Open Database"}, "ground_state": {"method": "r²SCAN+rVV10", "program": "dft", "energy_above_hull_meV_per_atom": 199, "magnetic_order": "none"}, "notes_on_the_results": {"notes": ["Among the atoms of Br, Vzz lies along 2 different directions.", "By Löwdin's projections, Br's p orbital along the axis of Vzz holds 1.21 electrons, and the two across it 1.94 each on average. These counts move charge from anions to cations, so they compare only between sites with like neighbours, and to about 0.03 electron. In our tests such counts followed large changes of a gradient, but not always those of about 10%.", "Where the asymmetry is near 1, Vzz's sign and axis say little."]}, "run_times": {"this_property": ["r²SCAN+rVV10 single point with electric field gradients (58 atoms, 72 k-points): 45 s on 16 vCPUs (Intel Xeon).", "r²SCAN+rVV10 single point (58 atoms, 72 k-points): 45 s on 16 vCPUs (AMD EPYC).", "Together these used 24 vCPU-minutes."]}}